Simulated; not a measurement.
{"material": "amorphous Ti₀.₇Ta₀.₃O₁.₅₆N₀.₃₉ on 4H-SiC", "family": "amorphous insulators on GaN and silicon carbide", "design": {"channel": "4H-SiC", "host": "Ti", "guest": "Ta", "share": 0.3, "nitrogen": 0.2}, "what": "one periodic stack of amorphous Ti₀.₇Ta₀.₃O₁.₅₆N₀.₃₉ and 4H-SiC(0001), with two interfaces", "formula": "Ta10Ti23C120H24N14O62Si120", "method": "Quenched from the melt with the learned potential PET-MAD, and partly relaxed in r²SCAN with the channel's inner planes held. The barriers use this stack's line-up, HSE06 edges for the channel, and dielectric-dependent PBE0 edges for the vibrating glass. The channel is two mirrored halves, whose backs are capped with hydrogen and face each other across a gap.", "check_against_measurements": {"summary": "Barriers for holes were compared with 18 photoemission values from three groups, mostly of simple oxides on GaN. A change of insulator within one group's values was 0.63 eV off, against 1.03 eV for predicting no change, but among the metal oxides alone it was hardly better than predicting no change. Barriers for electrons failed the same check (1.6 eV off, no better than no change), and oxynitrides, the interface's own dipole and the other properties are unchecked.", "properties": {"barrier for holes": {"bar": "missed, with an error in a change of 0.63 eV, where 0.5 was allowed and predicting no change gives 1.03", "least_change_taken_as_resolved": "0.65 eV"}}, "failed": {"barrier for electrons": "an error in a change of 1.63 eV, against a bar of 0.50 and 1.60 for predicting no change"}}, "known_limit": "Against 12 measured cases on GaN and SiC, ten of this method's conduction edges were within about 0.8 eV, as often high as low. MgO's was about 3 eV too low, and that of an oxide of Al and Ti 1.5 eV too high. So a change in the barrier for electrons between insulators was no better than predicting none.", "caveats": ["By our own rule, a cell is partly crystallised if its cations' strongest Bragg peak is over half a perfect crystal's. Glassy ones have 0.15 to 0.4 of it, and some lie between.", "The hybrid's gaps of these glasses can miss those of real films by about 2 eV either way. Silica's is 9.9 eV against a measured 8.9 (Afanas'ev and Stesmans, 2000), and MgO's barriers on GaN are 2.3 eV for holes and 0.1 for electrons, against a measured 1.2 and 2.8 (Supardan and colleagues, 2019)."], "quench_ps": 13.8, "partly_crystallised": false, "strongest_bragg_peak_of_the_cations": 0.21, "barriers_ev": {"electrons": -0.463, "holes": 1.085}, "r2scan_gap_at_one_k_point_ev": 1.69, "largest_force_left_ev_angstrom": 0.444, "structure_from_learned_potential": {"lattice_angstrom": [[9.228, 5.328, 0.0], [-9.228, 5.328, 0.0], [0.0, 0.0, 43.654]], "sites_fractional": [["Si", 0.0021, 0.5034, 0.6257], ["Si", 0.1674, 0.8342, 0.6281], ["Si", 0.0035, 0.0028, 0.6277], ["Si", 0.166, 0.3348, 0.6265], ["Si", 0.3326, 0.668, 0.6277], ["Si", 0.333, 0.1691, 0.6278], ["Si", 0.5014, 0.4999, 0.6273], ["Si", 0.6658, 0.832, 0.6271], ["Si", 0.4993, 0.9999, 0.6267], ["Si", 0.6695, 0.3375, 0.6307], ["Si", 0.8305, 0.6662, 0.6283], ["Si", 0.834, 0.168, 0.6298], ["C", 0.1686, 0.6696, 0.6125], ["C", 0.3325, 0.0018, 0.6136], ["C", 0.168, 0.1694, 0.6127], ["C", 0.3343, 0.5015, 0.6135], ["C", 0.4997, 0.833, 0.6129], ["C", 0.5021, 0.3333, 0.6139], ["C", 0.6666, 0.6668, 0.6127], ["C", 0.8339, 0.0011, 0.6144], ["C", 0.6679, 0.1696, 0.6149], ["C", 0.8334, 0.5013, 0.6138], ["C", 0.9994, 0.8328, 0.6142], ["C", 0.9988, 0.3336, 0.613], ["Si", 0.1672, 0.6675, 0.5697], ["Si", 0.333, 0.0004, 0.5702], ["Si", 0.167, 0.1672, 0.5699], ["Si", 0.3336, 0.5004, 0.5701], ["Si", 0.4998, 0.8329, 0.5699], ["Si", 0.5007, 0.3331, 0.5705], ["Si", 0.6667, 0.6666, 0.5699], ["Si", 0.8333, 0.0004, 0.5706], ["Si", 0.6672, 0.1678, 0.5709], ["Si", 0.8327, 0.4999, 0.5704], ["Si", 0.9996, 0.8329, 0.5705], ["Si", 0.9993, 0.3328, 0.57], ["C", 0.1667, 0.5, 0.5558], ["C", 0.3333, 0.8333, 0.5558], ["C", 0.1667, 1.0, 0.5558], ["C", 0.3333, 0.3333, 0.5558], ["C", 0.5, 0.6667, 0.5558], ["C", 0.5, 0.1667, 0.5558], ["C", 0.6667, 0.5, 0.5558], ["C", 0.8333, 0.8333, 0.5558], ["C", 0.6667, 1.0, 0.5558], ["C", 0.8333, 0.3333, 0.5558], ["C", 0.0, 0.6667, 0.5558], ["C", 0.0, 0.1667, 0.5558], ["Si", 0.1667, 0.5, 0.5124], ["Si", 0.3333, 0.8333, 0.5124], ["Si", 0.1667, 1.0, 0.5124], ["Si", 0.3333, 0.3333, 0.5124], ["Si", 0.5, 0.6667, 0.5124], ["Si", 0.5, 0.1667, 0.5124], ["Si", 0.6667, 0.5, 0.5124], ["Si", 0.8333, 0.8333, 0.5124], ["Si", 0.6667, 1.0, 0.5124], ["Si", 0.8333, 0.3333, 0.5124], ["Si", 0.0, 0.6667, 0.5124], ["Si", 0.0, 0.1667, 0.5124], ["C", 0.1667, 0.6667, 0.498], ["C", 0.3333, 0.0, 0.498], ["C", 0.1667, 0.1667, 0.498], ["C", 0.3333, 0.5, 0.498], ["C", 0.5, 0.8333, 0.498], ["C", 0.5, 0.3333, 0.498], ["C", 0.6667, 0.6667, 0.498], ["C", 0.8333, 0.0, 0.498], ["C", 0.6667, 0.1667, 0.498], ["C", 0.8333, 0.5, 0.498], ["C", 0.0, 0.8333, 0.498], ["C", 0.0, 0.3333, 0.498], ["Si", 0.1667, 0.6667, 0.4547], ["Si", 0.3333, 0.0, 0.4547], ["Si", 0.1667, 0.1667, 0.4547], ["Si", 0.3333, 0.5, 0.4547], ["Si", 0.5, 0.8333, 0.4547], ["Si", 0.5, 0.3333, 0.4547], ["Si", 0.6667, 0.6667, 0.4547], ["Si", 0.8333, 0.0, 0.4547], ["Si", 0.6667, 0.1667, 0.4547], ["Si", 0.8333, 0.5, 0.4547], ["Si", 0.0, 0.8333, 0.4547], ["Si", 0.0, 0.3333, 0.4547], ["C", 1.0, 0.5, 0.4404], ["C", 0.1667, 0.8333, 0.4404], ["C", 0.0, 0.0, 0.4404], ["C", 0.1667, 0.3333, 0.4404], ["C", 0.3333, 0.6667, 0.4404], ["C", 0.3333, 0.1667, 0.4404], ["C", 0.5, 0.5, 0.4404], ["C", 0.6667, 0.8333, 0.4404], ["C", 0.5, 1.0, 0.4404], ["C", 0.6667, 0.3333, 0.4404], ["C", 0.8333, 0.6667, 0.4404], ["C", 0.8333, 0.1667, 0.4404], ["Si", 1.0, 0.5, 0.397], ["Si", 0.1667, 0.8333, 0.397], ["Si", 0.0, 0.0, 0.397], ["Si", 0.1667, 0.3333, 0.397], ["Si", 0.3333, 0.6667, 0.397], ["Si", 0.3333, 0.1667, 0.397], ["Si", 0.5, 0.5, 0.397], ["Si", 0.6667, 0.8333, 0.397], ["Si", 0.5, 1.0, 0.397], ["Si", 0.6667, 0.3333, 0.397], ["Si", 0.8333, 0.6667, 0.397], ["Si", 0.8333, 0.1667, 0.397], ["C", 0.1667, 0.6667, 0.3826], ["C", 0.3333, 0.0, 0.3826], ["C", 0.1667, 0.1667, 0.3826], ["C", 0.3333, 0.5, 0.3826], ["C", 0.5, 0.8333, 0.3826], ["C", 0.5, 0.3333, 0.3826], ["C", 0.6667, 0.6667, 0.3826], ["C", 0.8333, 0.0, 0.3826], ["C", 0.6667, 0.1667, 0.3826], ["C", 0.8333, 0.5, 0.3826], ["C", 0.0, 0.8333, 0.3826], ["C", 0.0, 0.3333, 0.3826], ["H", 0.1667, 0.6667, 0.3581], ["H", 0.3333, 0.0, 0.3581], ["H", 0.1667, 0.1667, 0.3581], ["H", 0.3333, 0.5, 0.3581], ["H", 0.5, 0.8333, 0.3581], ["H", 0.5, 0.3333, 0.3581], ["H", 0.6667, 0.6667, 0.3581], ["H", 0.8333, 0.0, 0.3581], ["H", 0.6667, 0.1667, 0.3581], ["H", 0.8333, 0.5, 0.3581], ["H", 0.0, 0.8333, 0.3581], ["H", 0.0, 0.3333, 0.3581], ["Si", 0.9972, 0.4999, 0.0005], ["Si", 0.1625, 0.8353, 0.0015], ["Si", 0.0009, 0.0051, 1.0], ["Si", 0.1666, 0.3383, 0.0007], ["Si", 0.332, 0.6697, 0.9997], ["Si", 0.3311, 0.1695, 0.0002], ["Si", 0.5033, 0.5074, 0.9994], ["Si", 0.6678, 0.8385, 0.9993], ["Si", 0.4981, 0.0018, 0.0003], ["Si", 0.6642, 0.3341, 0.9966], ["Si", 0.8339, 0.6715, 0.9992], ["Si", 0.8348, 0.1695, 0.9982], ["C", 0.1643, 0.6679, 0.0145], ["C", 0.3317, 0.0022, 0.0147], ["C", 0.1658, 0.1708, 0.0148], ["C", 0.3343, 0.504, 0.0138], ["C", 0.5001, 0.8355, 0.0141], ["C", 0.5008, 0.3368, 0.0129], ["C", 0.6684, 0.6723, 0.0146], ["C", 0.8336, 0.0042, 0.0136], ["C", 0.6673, 0.1696, 0.0125], ["C", 0.8299, 0.5009, 0.0129], ["C", 0.9988, 0.8374, 0.0146], ["C", 0.9982, 0.3341, 0.0147], ["Si", 0.1663, 0.6667, 0.0578], ["Si", 0.3331, 0.0004, 0.0578], ["Si", 0.1664, 0.1673, 0.0578], ["Si", 0.3337, 0.5009, 0.0575], ["Si", 0.5001, 0.8335, 0.0575], ["Si", 0.5008, 0.3342, 0.0569], ["Si", 0.6671, 0.6678, 0.0575], ["Si", 0.8333, 0.0008, 0.0573], ["Si", 0.6672, 0.1677, 0.0569], ["Si", 0.832, 0.4997, 0.0569], ["Si", 0.9995, 0.834, 0.0578], ["Si", 0.9992, 0.3328, 0.0577], ["C", 0.1667, 0.5, 0.072], ["C", 0.3333, 0.8333, 0.072], ["C", 0.1667, 1.0, 0.072], ["C", 0.3333, 0.3333, 0.072], ["C", 0.5, 0.6667, 0.072], ["C", 0.5, 0.1667, 0.072], ["C", 0.6667, 0.5, 0.072], ["C", 0.8333, 0.8333, 0.072], ["C", 0.6667, 1.0, 0.072], ["C", 0.8333, 0.3333, 0.072], ["C", 0.0, 0.6667, 0.072], ["C", 0.0, 0.1667, 0.072], ["Si", 0.1667, 0.5, 0.1154], ["Si", 0.3333, 0.8333, 0.1154], ["Si", 0.1667, 1.0, 0.1154], ["Si", 0.3333, 0.3333, 0.1154], ["Si", 0.5, 0.6667, 0.1154], ["Si", 0.5, 0.1667, 0.1154], ["Si", 0.6667, 0.5, 0.1154], ["Si", 0.8333, 0.8333, 0.1154], ["Si", 0.6667, 1.0, 0.1154], ["Si", 0.8333, 0.3333, 0.1154], ["Si", 0.0, 0.6667, 0.1154], ["Si", 0.0, 0.1667, 0.1154], ["C", 0.1667, 0.6667, 0.1298], ["C", 0.3333, 0.0, 0.1298], ["C", 0.1667, 0.1667, 0.1298], ["C", 0.3333, 0.5, 0.1298], ["C", 0.5, 0.8333, 0.1298], ["C", 0.5, 0.3333, 0.1298], ["C", 0.6667, 0.6667, 0.1298], ["C", 0.8333, 0.0, 0.1298], ["C", 0.6667, 0.1667, 0.1298], ["C", 0.8333, 0.5, 0.1298], ["C", 0.0, 0.8333, 0.1298], ["C", 0.0, 0.3333, 0.1298], ["Si", 0.1667, 0.6667, 0.173], ["Si", 0.3333, 0.0, 0.173], ["Si", 0.1667, 0.1667, 0.173], ["Si", 0.3333, 0.5, 0.173], ["Si", 0.5, 0.8333, 0.173], ["Si", 0.5, 0.3333, 0.173], ["Si", 0.6667, 0.6667, 0.173], ["Si", 0.8333, 0.0, 0.173], ["Si", 0.6667, 0.1667, 0.173], ["Si", 0.8333, 0.5, 0.173], ["Si", 0.0, 0.8333, 0.173], ["Si", 0.0, 0.3333, 0.173], ["C", 1.0, 0.5, 0.1873], ["C", 0.1667, 0.8333, 0.1873], ["C", 0.0, 0.0, 0.1873], ["C", 0.1667, 0.3333, 0.1873], ["C", 0.3333, 0.6667, 0.1873], ["C", 0.3333, 0.1667, 0.1873], ["C", 0.5, 0.5, 0.1873], ["C", 0.6667, 0.8333, 0.1873], ["C", 0.5, 1.0, 0.1873], ["C", 0.6667, 0.3333, 0.1873], ["C", 0.8333, 0.6667, 0.1873], ["C", 0.8333, 0.1667, 0.1873], ["Si", 1.0, 0.5, 0.2307], ["Si", 0.1667, 0.8333, 0.2307], ["Si", 0.0, 0.0, 0.2307], ["Si", 0.1667, 0.3333, 0.2307], ["Si", 0.3333, 0.6667, 0.2307], ["Si", 0.3333, 0.1667, 0.2307], ["Si", 0.5, 0.5, 0.2307], ["Si", 0.6667, 0.8333, 0.2307], ["Si", 0.5, 1.0, 0.2307], ["Si", 0.6667, 0.3333, 0.2307], ["Si", 0.8333, 0.6667, 0.2307], ["Si", 0.8333, 0.1667, 0.2307], ["C", 0.1667, 0.6667, 0.2452], ["C", 0.3333, 0.0, 0.2452], ["C", 0.1667, 0.1667, 0.2452], ["C", 0.3333, 0.5, 0.2452], ["C", 0.5, 0.8333, 0.2452], ["C", 0.5, 0.3333, 0.2452], ["C", 0.6667, 0.6667, 0.2452], ["C", 0.8333, 0.0, 0.2452], ["C", 0.6667, 0.1667, 0.2452], ["C", 0.8333, 0.5, 0.2452], ["C", 0.0, 0.8333, 0.2452], ["C", 0.0, 0.3333, 0.2452], ["H", 0.1667, 0.6667, 0.2697], ["H", 0.3333, 0.0, 0.2697], ["H", 0.1667, 0.1667, 0.2697], ["H", 0.3333, 0.5, 0.2697], ["H", 0.5, 0.8333, 0.2697], ["H", 0.5, 0.3333, 0.2697], ["H", 0.6667, 0.6667, 0.2697], ["H", 0.8333, 0.0, 0.2697], ["H", 0.6667, 0.1667, 0.2697], ["H", 0.8333, 0.5, 0.2697], ["H", 0.0, 0.8333, 0.2697], ["H", 0.0, 0.3333, 0.2697], ["N", 0.2832, 0.8376, 0.9046], ["O", 0.8427, 0.3193, 0.9051], ["Ti", 0.1538, 0.4822, 0.6877], ["O", 0.847, 0.1731, 0.9594], ["Ti", 0.3877, 0.4903, 0.7413], ["O", 0.5367, 0.8673, 0.8658], ["O", 0.6578, 0.3227, 0.9584], ["O", 0.8153, 0.772, 0.7215], ["N", 0.0099, 0.7651, 0.7951], ["O", 0.1209, 0.5109, 0.9054], ["O", 0.8411, 0.1922, 0.7554], ["Ti", 0.0577, 0.9399, 0.8207], ["O", 0.1562, 0.9818, 0.7188], ["N", 0.1752, 0.3646, 0.7687], ["Ti", 0.1148, 0.6593, 0.8849], ["O", 0.6658, 0.0028, 0.7124], ["O", 0.1731, 0.8338, 0.6655], ["Ti", 0.1836, 0.1597, 0.9344], ["O", 0.8105, 0.6581, 0.6658], ["Ti", 0.4294, 0.9525, 0.8753], ["O", 0.0082, 0.0133, 0.9621], ["O", 0.6801, 0.516, 0.8279], ["Ta", 0.7394, 0.9272, 0.8491], ["N", 0.4462, 0.4026, 0.7781], ["O", 0.7744, 0.3417, 0.8403], ["O", 0.33, 0.1779, 0.6655], ["Ti", 0.6157, 0.6252, 0.7952], ["O", 0.1832, 0.6478, 0.7743], ["N", 0.7462, 0.5653, 0.7728], ["Ti", 0.8751, 0.7498, 0.7617], ["O", 0.4886, 0.2225, 0.7263], ["Ta", 0.8644, 0.2417, 0.862], ["Ti", 0.4044, 0.6747, 0.8442], ["Ta", 0.4613, 0.4411, 0.8851], ["O", 0.1959, 0.9159, 0.8377], ["O", 0.145, 0.0036, 0.9138], ["O", 0.1568, 0.8325, 0.9631], ["Ti", 0.8549, 0.1651, 0.7105], ["O", 0.626, 0.592, 0.904], ["Ti", 0.9941, 0.8271, 0.9313], ["O", 0.6145, 0.2647, 0.7908], ["Ti", 0.8573, 0.0353, 0.9266], ["O", 0.2954, 0.3058, 0.7122], ["O", 0.5535, 0.0885, 0.9047], ["Ti", 0.872, 0.4792, 0.6993], ["O", 0.4819, 0.9922, 0.9628], ["O", 0.4132, 0.3406, 0.8445], ["O", 0.9949, 0.4804, 0.9633], ["Ta", 0.4974, 0.859, 0.6952], ["O", 0.0143, 0.5134, 0.6632], ["O", 0.7716, 0.8093, 0.7834], ["O", 0.4828, 0.1058, 0.8463], ["Ti", 0.5684, 0.2968, 0.8408], ["Ti", 0.0689, 0.4501, 0.7571], ["Ta", 0.8624, 0.5358, 0.8122], ["O", 0.5225, 0.5342, 0.9625], ["O", 0.9905, 0.1188, 0.7159], ["Ti", 0.6808, 0.6829, 0.9417], ["N", 0.3508, 0.8409, 0.7239], ["O", 0.0411, 0.314, 0.8486], ["O", 0.0086, 0.6616, 0.7173], ["Ti", 0.3231, 0.8401, 0.945], ["O", 0.0269, 0.0164, 0.6642], ["O", 0.8401, 0.1729, 0.667], ["Ti", 0.1739, 0.8287, 0.7071], ["N", 0.0285, 0.1943, 0.9157], ["O", 0.1612, 0.3442, 0.9628], ["O", 0.309, 0.5138, 0.8209], ["Ti", 0.1422, 0.1203, 0.6972], ["O", 0.9201, 0.4279, 0.786], ["O", 0.5117, 0.4983, 0.6647], ["O", 0.5093, 0.6931, 0.7103], ["O", 0.5932, 0.343, 0.8849], ["Ta", 0.2708, 0.3363, 0.8023], ["O", 0.5988, 0.7254, 0.8311], ["O", 0.652, 0.8149, 0.6647], ["O", 0.8445, 0.8567, 0.9164], ["Ta", 0.6655, 0.6663, 0.6946], ["O", 0.6771, 0.8466, 0.9611], ["Ta", 0.0249, 0.3617, 0.9341], ["O", 0.2448, 0.5415, 0.7248], ["O", 0.3159, 0.1663, 0.9633], ["O", 0.1535, 0.1287, 0.8071], ["N", 0.8405, 0.6864, 0.96], ["O", 0.6774, 0.3542, 0.6684], ["Ti", 0.171, 0.7472, 0.8175], ["O", 0.7566, 0.4026, 0.7299], ["O", 0.9859, 0.6974, 0.9039], ["O", 0.1626, 0.343, 0.6644], ["Ti", 0.4688, 0.3206, 0.6954], ["O", 0.9019, 0.9005, 0.8445], ["N", 0.5644, 0.4924, 0.7217], ["Ti", 0.6541, 0.2706, 0.9177], ["O", 0.4914, 0.9801, 0.6635], ["O", 0.3861, 0.563, 0.8772], ["Ta", 0.3944, 0.7792, 0.7668], ["O", 0.3329, 0.3139, 0.912], ["O", 0.2722, 0.7335, 0.8559], ["Ta", 0.7126, 0.1518, 0.7871], ["O", 0.566, 0.984, 0.7713], ["N", 0.4794, 0.6613, 0.7689], ["O", 0.3247, 0.6827, 0.9621], ["N", 0.0157, 0.6076, 0.8425], ["O", 0.3798, 0.8133, 0.8088], ["N", 0.7963, 0.0494, 0.8844], ["Ti", 0.593, 0.3705, 0.7551], ["N", 0.7718, 0.0901, 0.8246], ["O", 0.3211, 0.6647, 0.6656], ["N", 0.9799, 0.3852, 0.713]]}, "structure_after_r2scan": {"lattice_angstrom": [[9.228, 5.328, 0.0], [-9.228, 5.328, 0.0], [0.0, 0.0, 43.654]], "sites_fractional": [["Si", 0.0041, 0.5007, 0.6279], ["Si", 0.1681, 0.8317, 0.6287], ["Si", 0.0047, 0.9998, 0.6275], ["Si", 0.1686, 0.3333, 0.6266], ["Si", 0.3341, 0.6653, 0.6279], ["Si", 0.3335, 0.167, 0.6272], ["Si", 0.5027, 0.5, 0.6284], ["Si", 0.6663, 0.831, 0.628], ["Si", 0.5002, 0.9977, 0.6269], ["Si", 0.6637, 0.3316, 0.6292], ["Si", 0.831, 0.6654, 0.6292], ["Si", 0.8368, 0.1683, 0.6295], ["C", 0.1687, 0.6668, 0.6135], ["C", 0.3333, 0.9995, 0.6138], ["C", 0.1681, 0.1675, 0.6127], ["C", 0.3358, 0.5002, 0.6136], ["C", 0.5003, 0.8312, 0.6132], ["C", 0.5003, 0.3332, 0.6133], ["C", 0.6673, 0.6663, 0.6134], ["C", 0.8348, 0.9997, 0.6149], ["C", 0.6684, 0.1668, 0.6146], ["C", 0.8341, 0.4989, 0.6153], ["C", 0.0001, 0.8301, 0.6142], ["C", 0.0014, 0.3335, 0.6135], ["Si", 0.167, 0.6668, 0.5702], ["Si", 0.333, 0.9998, 0.5703], ["Si", 0.167, 0.167, 0.5698], ["Si", 0.3341, 0.5001, 0.5702], ["Si", 0.4998, 0.8324, 0.5701], ["Si", 0.5, 0.3334, 0.5702], ["Si", 0.6667, 0.6666, 0.5703], ["Si", 0.8334, 0.9999, 0.5708], ["Si", 0.6672, 0.167, 0.5707], ["Si", 0.8334, 0.4998, 0.5709], ["Si", 0.9997, 0.8322, 0.5706], ["Si", 0.9999, 0.3332, 0.5702], ["C", 0.1667, 0.5, 0.5558], ["C", 0.3333, 0.8333, 0.5558], ["C", 0.1667, 1.0, 0.5558], ["C", 0.3333, 0.3333, 0.5558], ["C", 0.5, 0.6667, 0.5558], ["C", 0.5, 0.1667, 0.5558], ["C", 0.6667, 0.5, 0.5558], ["C", 0.8333, 0.8333, 0.5558], ["C", 0.6667, 1.0, 0.5558], ["C", 0.8333, 0.3333, 0.5558], ["C", 0.0, 0.6667, 0.5558], ["C", 0.0, 0.1667, 0.5558], ["Si", 0.1667, 0.5, 0.5124], ["Si", 0.3333, 0.8333, 0.5124], ["Si", 0.1667, 1.0, 0.5124], ["Si", 0.3333, 0.3333, 0.5124], ["Si", 0.5, 0.6667, 0.5124], ["Si", 0.5, 0.1667, 0.5124], ["Si", 0.6667, 0.5, 0.5124], ["Si", 0.8333, 0.8333, 0.5124], ["Si", 0.6667, 1.0, 0.5124], ["Si", 0.8333, 0.3333, 0.5124], ["Si", 0.0, 0.6667, 0.5124], ["Si", 0.0, 0.1667, 0.5124], ["C", 0.1667, 0.6667, 0.498], ["C", 0.3333, 0.0, 0.498], ["C", 0.1667, 0.1667, 0.498], ["C", 0.3333, 0.5, 0.498], ["C", 0.5, 0.8333, 0.498], ["C", 0.5, 0.3333, 0.498], ["C", 0.6667, 0.6667, 0.498], ["C", 0.8333, 0.0, 0.498], ["C", 0.6667, 0.1667, 0.498], ["C", 0.8333, 0.5, 0.498], ["C", 0.0, 0.8333, 0.498], ["C", 0.0, 0.3333, 0.498], ["Si", 0.1667, 0.6667, 0.4547], ["Si", 0.3333, 0.0, 0.4547], ["Si", 0.1667, 0.1667, 0.4547], ["Si", 0.3333, 0.5, 0.4547], ["Si", 0.5, 0.8333, 0.4547], ["Si", 0.5, 0.3333, 0.4547], ["Si", 0.6667, 0.6667, 0.4547], ["Si", 0.8333, 0.0, 0.4547], ["Si", 0.6667, 0.1667, 0.4547], ["Si", 0.8333, 0.5, 0.4547], ["Si", 0.0, 0.8333, 0.4547], ["Si", 0.0, 0.3333, 0.4547], ["C", 1.0, 0.5, 0.4404], ["C", 0.1667, 0.8333, 0.4404], ["C", 0.0, 0.0, 0.4404], ["C", 0.1667, 0.3333, 0.4404], ["C", 0.3333, 0.6667, 0.4404], ["C", 0.3333, 0.1667, 0.4404], ["C", 0.5, 0.5, 0.4404], ["C", 0.6667, 0.8333, 0.4404], ["C", 0.5, 1.0, 0.4404], ["C", 0.6667, 0.3333, 0.4404], ["C", 0.8333, 0.6667, 0.4404], ["C", 0.8333, 0.1667, 0.4404], ["Si", 1.0, 0.5, 0.397], ["Si", 0.1667, 0.8333, 0.397], ["Si", 0.0, 0.0, 0.397], ["Si", 0.1667, 0.3333, 0.397], ["Si", 0.3333, 0.6667, 0.397], ["Si", 0.3333, 0.1667, 0.397], ["Si", 0.5, 0.5, 0.397], ["Si", 0.6667, 0.8333, 0.397], ["Si", 0.5, 1.0, 0.397], ["Si", 0.6667, 0.3333, 0.397], ["Si", 0.8333, 0.6667, 0.397], ["Si", 0.8333, 0.1667, 0.397], ["C", 0.1667, 0.6667, 0.3826], ["C", 0.3333, 0.0, 0.3826], ["C", 0.1667, 0.1667, 0.3826], ["C", 0.3333, 0.5, 0.3826], ["C", 0.5, 0.8333, 0.3826], ["C", 0.5, 0.3333, 0.3826], ["C", 0.6667, 0.6667, 0.3826], ["C", 0.8333, 0.0, 0.3826], ["C", 0.6667, 0.1667, 0.3826], ["C", 0.8333, 0.5, 0.3826], ["C", 0.0, 0.8333, 0.3826], ["C", 0.0, 0.3333, 0.3826], ["H", 0.1667, 0.6667, 0.3581], ["H", 0.3333, 0.0, 0.3581], ["H", 0.1667, 0.1667, 0.3581], ["H", 0.3333, 0.5, 0.3581], ["H", 0.5, 0.8333, 0.3581], ["H", 0.5, 0.3333, 0.3581], ["H", 0.6667, 0.6667, 0.3581], ["H", 0.8333, 0.0, 0.3581], ["H", 0.6667, 0.1667, 0.3581], ["H", 0.8333, 0.5, 0.3581], ["H", 0.0, 0.8333, 0.3581], ["H", 0.0, 0.3333, 0.3581], ["Si", 0.998, 0.4977, 0.0005], ["Si", 0.1662, 0.8349, 0.9996], ["Si", 0.9999, 0.0033, 0.0003], ["Si", 0.1629, 0.3347, 0.9998], ["Si", 0.3346, 0.6737, 0.9981], ["Si", 0.3293, 0.1676, 0.9998], ["Si", 0.5033, 0.5048, 0.9993], ["Si", 0.6696, 0.8357, 0.9989], ["Si", 0.5014, 0.0055, 0.9999], ["Si", 0.6633, 0.3309, 0.9988], ["Si", 0.837, 0.6681, 0.9992], ["Si", 0.8324, 0.1656, 0.0009], ["C", 0.1656, 0.6675, 0.0135], ["C", 0.3327, 0.0014, 0.014], ["C", 0.1653, 0.1697, 0.0147], ["C", 0.3333, 0.5037, 0.0121], ["C", 0.5024, 0.837, 0.0131], ["C", 0.4988, 0.3346, 0.0133], ["C", 0.6696, 0.67, 0.0142], ["C", 0.8328, 0.0002, 0.0145], ["C", 0.6672, 0.1684, 0.0144], ["C", 0.8312, 0.4986, 0.0135], ["C", 0.0017, 0.8364, 0.0139], ["C", 0.9983, 0.333, 0.0153], ["Si", 0.1666, 0.6668, 0.0572], ["Si", 0.333, 0.0, 0.0574], ["Si", 0.1663, 0.1672, 0.0577], ["Si", 0.3332, 0.5008, 0.0568], ["Si", 0.5006, 0.8338, 0.057], ["Si", 0.4999, 0.3336, 0.0571], ["Si", 0.6674, 0.6675, 0.0574], ["Si", 0.833, 0.9996, 0.0577], ["Si", 0.6668, 0.167, 0.0577], ["Si", 0.8324, 0.4993, 0.0572], ["Si", 0.0003, 0.8338, 0.0574], ["Si", 0.9996, 0.3329, 0.058], ["C", 0.1667, 0.5, 0.072], ["C", 0.3333, 0.8333, 0.072], ["C", 0.1667, 1.0, 0.072], ["C", 0.3333, 0.3333, 0.072], ["C", 0.5, 0.6667, 0.072], ["C", 0.5, 0.1667, 0.072], ["C", 0.6667, 0.5, 0.072], ["C", 0.8333, 0.8333, 0.072], ["C", 0.6667, 1.0, 0.072], ["C", 0.8333, 0.3333, 0.072], ["C", 0.0, 0.6667, 0.072], ["C", 0.0, 0.1667, 0.072], ["Si", 0.1667, 0.5, 0.1154], ["Si", 0.3333, 0.8333, 0.1154], ["Si", 0.1667, 1.0, 0.1154], ["Si", 0.3333, 0.3333, 0.1154], ["Si", 0.5, 0.6667, 0.1154], ["Si", 0.5, 0.1667, 0.1154], ["Si", 0.6667, 0.5, 0.1154], ["Si", 0.8333, 0.8333, 0.1154], ["Si", 0.6667, 1.0, 0.1154], ["Si", 0.8333, 0.3333, 0.1154], ["Si", 0.0, 0.6667, 0.1154], ["Si", 0.0, 0.1667, 0.1154], ["C", 0.1667, 0.6667, 0.1298], ["C", 0.3333, 0.0, 0.1298], ["C", 0.1667, 0.1667, 0.1298], ["C", 0.3333, 0.5, 0.1298], ["C", 0.5, 0.8333, 0.1298], ["C", 0.5, 0.3333, 0.1298], ["C", 0.6667, 0.6667, 0.1298], ["C", 0.8333, 0.0, 0.1298], ["C", 0.6667, 0.1667, 0.1298], ["C", 0.8333, 0.5, 0.1298], ["C", 0.0, 0.8333, 0.1298], ["C", 0.0, 0.3333, 0.1298], ["Si", 0.1667, 0.6667, 0.173], ["Si", 0.3333, 0.0, 0.173], ["Si", 0.1667, 0.1667, 0.173], ["Si", 0.3333, 0.5, 0.173], ["Si", 0.5, 0.8333, 0.173], ["Si", 0.5, 0.3333, 0.173], ["Si", 0.6667, 0.6667, 0.173], ["Si", 0.8333, 0.0, 0.173], ["Si", 0.6667, 0.1667, 0.173], ["Si", 0.8333, 0.5, 0.173], ["Si", 0.0, 0.8333, 0.173], ["Si", 0.0, 0.3333, 0.173], ["C", 1.0, 0.5, 0.1873], ["C", 0.1667, 0.8333, 0.1873], ["C", 0.0, 0.0, 0.1873], ["C", 0.1667, 0.3333, 0.1873], ["C", 0.3333, 0.6667, 0.1873], ["C", 0.3333, 0.1667, 0.1873], ["C", 0.5, 0.5, 0.1873], ["C", 0.6667, 0.8333, 0.1873], ["C", 0.5, 1.0, 0.1873], ["C", 0.6667, 0.3333, 0.1873], ["C", 0.8333, 0.6667, 0.1873], ["C", 0.8333, 0.1667, 0.1873], ["Si", 1.0, 0.5, 0.2307], ["Si", 0.1667, 0.8333, 0.2307], ["Si", 0.0, 0.0, 0.2307], ["Si", 0.1667, 0.3333, 0.2307], ["Si", 0.3333, 0.6667, 0.2307], ["Si", 0.3333, 0.1667, 0.2307], ["Si", 0.5, 0.5, 0.2307], ["Si", 0.6667, 0.8333, 0.2307], ["Si", 0.5, 1.0, 0.2307], ["Si", 0.6667, 0.3333, 0.2307], ["Si", 0.8333, 0.6667, 0.2307], ["Si", 0.8333, 0.1667, 0.2307], ["C", 0.1667, 0.6667, 0.2452], ["C", 0.3333, 0.0, 0.2452], ["C", 0.1667, 0.1667, 0.2452], ["C", 0.3333, 0.5, 0.2452], ["C", 0.5, 0.8333, 0.2452], ["C", 0.5, 0.3333, 0.2452], ["C", 0.6667, 0.6667, 0.2452], ["C", 0.8333, 0.0, 0.2452], ["C", 0.6667, 0.1667, 0.2452], ["C", 0.8333, 0.5, 0.2452], ["C", 0.0, 0.8333, 0.2452], ["C", 0.0, 0.3333, 0.2452], ["H", 0.1667, 0.6667, 0.2697], ["H", 0.3333, 0.0, 0.2697], ["H", 0.1667, 0.1667, 0.2697], ["H", 0.3333, 0.5, 0.2697], ["H", 0.5, 0.8333, 0.2697], ["H", 0.5, 0.3333, 0.2697], ["H", 0.6667, 0.6667, 0.2697], ["H", 0.8333, 0.0, 0.2697], ["H", 0.6667, 0.1667, 0.2697], ["H", 0.8333, 0.5, 0.2697], ["H", 0.0, 0.8333, 0.2697], ["H", 0.0, 0.3333, 0.2697], ["N", 0.2306, 0.7763, 0.9025], ["O", 0.7811, 0.2395, 0.9134], ["Ti", 0.2, 0.488, 0.6901], ["O", 0.835, 0.1602, 0.9629], ["Ti", 0.3852, 0.427, 0.7455], ["O", 0.5127, 0.8407, 0.8586], ["O", 0.6509, 0.3097, 0.9611], ["O", 0.8277, 0.7464, 0.7249], ["N", 0.0696, 0.7968, 0.7893], ["O", 0.0423, 0.4476, 0.8995], ["O", 0.8771, 0.1699, 0.7555], ["Ti", 0.0701, 0.9096, 0.8237], ["O", 0.1795, 0.9831, 0.7189], ["N", 0.197, 0.3223, 0.7706], ["Ti", 0.0759, 0.6162, 0.8796], ["O", 0.6786, 0.0419, 0.714], ["O", 0.1751, 0.8256, 0.6663], ["Ti", 0.1659, 0.144, 0.9351], ["O", 0.8119, 0.6597, 0.6668], ["Ti", 0.3751, 0.8931, 0.8691], ["O", 0.0016, 0.012, 0.9625], ["O", 0.659, 0.4409, 0.8308], ["Ta", 0.7279, 0.8853, 0.8478], ["N", 0.4635, 0.3547, 0.7806], ["O", 0.7677, 0.2927, 0.8509], ["O", 0.3315, 0.1738, 0.665], ["Ti", 0.6255, 0.5834, 0.7968], ["O", 0.1734, 0.5864, 0.7729], ["N", 0.7785, 0.5223, 0.7775], ["Ti", 0.8957, 0.7127, 0.7634], ["O", 0.4997, 0.2051, 0.7239], ["Ta", 0.873, 0.1938, 0.8695], ["Ti", 0.396, 0.6418, 0.8413], ["Ta", 0.4457, 0.4243, 0.8892], ["O", 0.2012, 0.8714, 0.8422], ["O", 0.1389, 0.9905, 0.9137], ["O", 0.168, 0.8348, 0.9611], ["Ti", 0.8793, 0.1763, 0.7092], ["O", 0.6285, 0.5651, 0.9045], ["Ti", 0.0057, 0.7993, 0.9277], ["O", 0.6451, 0.2183, 0.7843], ["Ti", 0.8347, 0.9948, 0.9276], ["O", 0.3069, 0.2914, 0.7122], ["O", 0.4707, 0.9958, 0.9076], ["Ti", 0.9235, 0.4896, 0.7045], ["O", 0.4989, 0.0173, 0.9621], ["O", 0.4089, 0.3132, 0.8522], ["O", 0.9942, 0.4762, 0.9631], ["Ta", 0.5297, 0.8811, 0.6966], ["O", 0.0242, 0.5062, 0.6659], ["O", 0.7822, 0.761, 0.7854], ["O", 0.469, 0.076, 0.8486], ["Ti", 0.5654, 0.2626, 0.8556], ["Ti", 0.0622, 0.3842, 0.7633], ["Ta", 0.8312, 0.4396, 0.8152], ["O", 0.5266, 0.5284, 0.9624], ["O", 0.0031, 0.1148, 0.7129], ["Ti", 0.6906, 0.6654, 0.9409], ["N", 0.3605, 0.825, 0.7233], ["O", 0.0373, 0.252, 0.8513], ["O", 0.0268, 0.6664, 0.7236], ["Ti", 0.3342, 0.848, 0.9379], ["O", 0.0325, 0.0065, 0.6639], ["O", 0.8514, 0.1807, 0.6668], ["Ti", 0.1929, 0.8286, 0.7077], ["N", 0.9941, 0.1702, 0.914], ["O", 0.1389, 0.3239, 0.962], ["O", 0.3067, 0.4658, 0.8233], ["Ti", 0.1572, 0.1115, 0.6954], ["O", 0.9273, 0.3508, 0.7945], ["O", 0.5128, 0.5014, 0.6663], ["O", 0.5652, 0.7414, 0.7179], ["O", 0.5517, 0.2822, 0.8977], ["Ta", 0.2917, 0.2973, 0.8056], ["O", 0.5967, 0.6815, 0.8321], ["O", 0.6519, 0.8175, 0.666], ["O", 0.8506, 0.8339, 0.9173], ["Ta", 0.6742, 0.6611, 0.6981], ["O", 0.6853, 0.8385, 0.9605], ["Ta", 0.9824, 0.3279, 0.9357], ["O", 0.3055, 0.5394, 0.7263], ["O", 0.3081, 0.1597, 0.9628], ["O", 0.1722, 0.097, 0.813], ["N", 0.8494, 0.6729, 0.9599], ["O", 0.6459, 0.3313, 0.6666], ["Ti", 0.1642, 0.7085, 0.8105], ["O", 0.7752, 0.3721, 0.7268], ["O", 0.952, 0.6625, 0.899], ["O", 0.175, 0.3412, 0.6649], ["Ti", 0.493, 0.316, 0.6927], ["O", 0.8998, 0.8724, 0.8435], ["N", 0.5807, 0.4777, 0.7225], ["Ti", 0.5988, 0.1848, 0.9283], ["O", 0.4964, 0.9797, 0.664], ["O", 0.3888, 0.5561, 0.879], ["Ta", 0.4006, 0.7205, 0.7613], ["O", 0.3018, 0.3112, 0.9153], ["O", 0.2449, 0.6738, 0.8523], ["Ta", 0.7259, 0.0958, 0.7843], ["O", 0.5838, 0.9166, 0.7706], ["N", 0.49, 0.6093, 0.7719], ["O", 0.3386, 0.7028, 0.9607], ["N", 0.9929, 0.5821, 0.836], ["O", 0.3672, 0.7616, 0.8032], ["N", 0.7662, 0.9857, 0.8864], ["Ti", 0.6134, 0.3347, 0.753], ["N", 0.7737, 0.0557, 0.8256], ["O", 0.3293, 0.6562, 0.6662], ["N", 0.0249, 0.3934, 0.7175]]}, "definitions": "The barrier for holes is the channel's valence edge less the insulator's, and that for electrons is the insulator's conduction edge less the channel's. By our own rule, the glass's valence edge passes over one filled level for every 20 anions, which in oxides usually puts it 0.2 to 0.7 eV under the highest, and with nitrogen can put it further. Its conduction edge passes over up to as many empty levels that are spread over fewer than ten atoms.", "run_times": ["r²SCAN and HSE06 on the channel's crystal (8 atoms): 8 s on 16 vCPUs (Intel Xeon).", "melt, quench and vibrations of the glass with PET-MAD, 6 runs (109 atoms): 1,966 to 2,389 s each on 4 vCPUs (AMD EPYC).", "r²SCAN relaxation of the glass in the DFT code, 6 runs (109 atoms): 270 to 823 s each on 16 vCPUs (AMD EPYC).", "levels of the glass in the DFT code, once with HSE06 and twice with dielectric-dependent PBE0, 6 runs (109 atoms): 324 to 640 s each on 16 vCPUs (AMD EPYC, Intel Xeon).", "melt and quench of the insulator on the channel with PET-MAD, 10 runs (277 atoms): 812 to 1,460 s each on 16 vCPUs (AMD EPYC, Intel Xeon).", "r²SCAN relaxation of the stack in the DFT code, 10 runs (373 atoms): 227 to 1,441 s each on 16 vCPUs (AMD EPYC, Intel Xeon)."]}